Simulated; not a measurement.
{"property": "adsorption energy", "adsorbate": "N2O", "adsorbate_name": "nitrous oxide", "adsorbate_formula": "N2O", "surface": "Ir(111), with a quarter layer of O in fcc hollows (2×2)", "series": ["Adsorption of oxidants on Ir(111), with a quarter layer of O in fcc hollows (2×2), changing the oxidant", "Adsorption of N2O on metals with adsorbed O, changing the metal, with its usual cover of O"], "definition": "The energy of the slab with one adsorbate, less those of the relaxed clean slab and the free adsorbate, so that a negative one means binding. It has no zero-point, thermal or spin–orbit term.", "method": "Plane-wave PAW DFT, with a dipole correction and Gaussian smearing of 0.2 eV, extrapolated to none. r²SCAN+rVV10 relaxed the slabs at a cutoff of 570 eV with a shifted 2×2 mesh, and their energies are single points with a shifted 3×3 mesh. rev-vdW-DF2 and vdW-DF2 each relaxed the lowest structure and its references again, with no search of its own (so a looser form may be lower in it) and with the slab scaled to its own lattice, at 510 eV (570 for vdW-DF2). The free adsorbate is in a box, at Γ with 0.01 eV of smearing. The DFT code's cutoffs are the middle of a smooth edge, and its single points have its search for lower electronic states. The slab's runs have no spin.", "slab": "The slab was cut from the bulk crystal, with 4 atomic layers. The lowest 2 are held at the bulk's places. Its cell has 64 Ir and 4 O, and one adsorbate on one side, which is 0.98 per nm².", "search": "The learned potential PET-MAD with D3 and another learned potential proposed poses from 208 starts and 24 further moves. DFT took a few steps in 12 trials, and went on to relax 4. The search was for the whole molecule, and didn't look for its reactions, whose products may lie much lower. Starts were put in contact, so a barrier may lie between the gas and a structure here.", "known_errors": "This sort of face wasn't checked against measurements. On others r²SCAN+rVV10 mostly bound small adsorbates too strongly, with mean errors of 23% for atoms, radicals and CO on bare metals, 31% for other molecules there and 41% on bare conducting compounds. Against the RPA on its own structures, on Cu, Ru, Mo and TiN, r²SCAN+rVV10 bound molecules more strongly by 0.42 eV on average (44%, in 38 cases), and atoms and radicals by 0.45 eV (12%, in 17). rev-vdW-DF2 did so by 21% and 13%. In 70 random cases, two searches that were at least as thorough as this one differed by over 0.05 eV in five (by up to 1.2 eV, or about 50%), and in a sixth only one of them found a minimum with the molecule whole. So a lower structure is missed in a few per cent or more. In 25 cases, 1.3 to 2 times the area moved the energy by 0.02 eV on average (1%), and 0.19 at most. On ten metallic faces two more held layers moved CO's and O's energies by 0.06 eV on average (2%), and by 0.13 at most. ", "adsorption_energy_eV": {"r²SCAN+rVV10": -0.69, "rev-vdW-DF2": -0.57, "vdW-DF2": -0.25}, "agreement": "The 3 functionals agree on the sign. They span 0.44 eV, or 64% of r²SCAN+rVV10's value.", "lower_product_from_another_start": {"about": "So in r²SCAN+rVV10 the whole adsorbate is at best metastable. The barrier to this wasn't calculated and may be high, and other products may lie lower.", "binding": "It is split into N2 (bonded to the surface's Ir) and O (bonded to the surface's Ir). Within the adsorbate 1 N–O bond opened.", "energy_from_the_same_zero_eV": {"r²SCAN+rVV10": -2.41, "rev-vdW-DF2": -2.11, "vdW-DF2": -1.91}}, "log10_of_the_desorption_rate_per_s": {"about": "Only an estimate, which takes the binding energy for the barrier. Its prefactor of 1e16 per second is assumed, and could be off by two or three powers of ten. Each 0.1 eV of error in the energy is about another, and r²SCAN+rVV10 mostly binds too strongly, so the true rate is probably higher, and may lie outside the range. A reaction may come first.", "150 °C": {"r²SCAN+rVV10": 8, "range_over_the_functionals": [8, 13]}, "300 °C": {"r²SCAN+rVV10": 10, "range_over_the_functionals": [10, 14]}}, "in_r²SCAN+rVV10": {"geometry": {"about": "A bond here is a distance within 0.4 Å of the sum of two covalent radii, or 0.3 Å with H.", "binding": "1 of its N is bonded to 1 Ir of the surface.", "bonds_to_the_surface": {"adsorbate N (which had bonds to 1 N) to surface Ir": {"ang": [2.0], "bond_index_ICOBI": [0.41]}}, "height_of_its_lowest_N_over_the_outermost_O_ang": 0.83, "its_most_changed_bonds_free_and_adsorbed_ang": {"N–O": [[1.179, 1.178]], "N–N": [[1.126, 1.126]]}, "largest_move_in_the_slab_but_for_H_ang": {"Ir": 0.1}, "shortest_distance_to_its_periodic_images_ang": 10.84}, "parts_of_the_energy_eV": {"straining_the_slab": 0.09, "straining_the_adsorbate": 0.0, "joining_the_two_in_those_shapes": -0.78}, "rVV10's_term_within_the_whole_eV": -0.22, "bader_charges_e": {"net_on_the_adsorbate's_atoms": -0.06, "at_its_closest_bonds_before_and_after": {"adsorbate N (which had bonds to 1 N)": [0.19, -0.03], "surface Ir": [-0.06, 0.16]}}, "dipole_of_the_free_adsorbate_debye": 0.12, "work_function_clean_and_covered_eV": [5.76, 5.44], "d_band_centre_of_the_clean_site_from_the_fermi_level_eV": {"Ir": -2.27}, "vibrations": {"about": "Harmonic and unscaled. The slab is fixed. Modes against the surface are rough, and those under 100 cm⁻¹ aren't listed.", "free_per_cm": [2343, 1338, 617, 616], "adsorbed_per_cm": [2417, 1319, 463, 462, 239, 188, 188], "change_of_zero_point_energy_on_adsorption_eV": 0.03}, "other_relaxed_structures": [{"binding": "Its O is near enough to the surface's Ir for a long or partial bond.", "closest_bonds": ["adsorbate O (which had bonds to 1 N) to surface Ir, 2.56 Å"], "energy_from_the_same_zero_eV": -0.38}], "structure": {"about": "In Å, from the slab's nearest atom, with z along the outward normal.", "cell_ang": [[10.844, 0.0, 0.0], [-5.422, 9.391, 0.0], [0.0, 0.0, 25.0]], "adsorbate": ["N -0.01 0.00 2.00", "N -0.02 0.01 3.13", "O -0.03 0.02 4.31"], "nearest_atoms_of_the_slab": ["Ir 0.00 0.00 0.00", "O -2.71 1.56 1.17", "O 0.00 -3.12 1.17", "O 2.70 1.56 1.17", "Ir -2.73 -0.07 -0.04", "Ir -1.30 2.40 -0.04", "Ir -1.43 -2.33 -0.04", "Ir 1.30 2.40 -0.04", "Ir 1.42 -2.33 -0.04", "Ir 2.73 -0.07 -0.04"]}}, "as_the_other_functionals_relaxed_it": {"rev-vdW-DF2": {"lattice_longer_by_percent": 0.6, "bond_from_its_N_to_Ir_ang": 2.0}, "vdW-DF2": {"lattice_longer_by_percent": 4.0, "bond_from_its_N_to_Ir_ang": 2.12}}, "orbital_levels_from_the_vacuum_eV": {"about": "An empty level within 1.2 eV of the vacuum is left out.", "r²SCAN+rVV10": {"free_adsorbate": {"highest_filled": -8.64, "lowest_empty": -1.22}}}, "runs_below": "They are those on the slab with its adsorbate, and any that ran out of memory. The references' had like inputs, and are left out with their warnings. The first steps were stopped after six on purpose, which the DFT code can call a failure.", "run_times": ["relaxations with a learned potential, and not DFT (71 atoms): 24 s on one shared H100.", "search for poses with the learned potential PET-MAD-S 1.6.0 and D3 (71 atoms): 784 s on 16 vCPUs (Intel Xeon).", "r²SCAN+rVV10 first steps from several poses in the DFT code, 4 runs (71 atoms): 258 to 561 s each on 8 vCPUs (AMD EPYC).", "r²SCAN+rVV10 relaxation, 3 runs (71 atoms): 65 to 444 s each on 8 vCPUs (AMD EPYC, Intel Xeon).", "r²SCAN+rVV10 forces at displaced structures, for vibrations, in the DFT code (71 atoms): 2,950 s on 8 vCPUs (Intel Xeon).", "r²SCAN+rVV10 single point, 3 runs (71 atoms): 499 to 1,142 s each on 8 vCPUs (Intel Xeon).", "rev-vdW-DF2 relaxation, 2 runs (71 atoms): 206 to 303 s each on 8 vCPUs (Intel Xeon).", "rev-vdW-DF2 single point, 2 runs (71 atoms): 82 s each on 8 vCPUs (AMD EPYC).", "vdW-DF2 relaxation, 2 runs (71 atoms): 154 to 332 s each on 8 vCPUs (AMD EPYC, Intel Xeon).", "vdW-DF2 single point, 2 runs (71 atoms): 87 to 88 s each on 8 vCPUs (AMD EPYC)."]}